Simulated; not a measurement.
{"material": "Sn(100) on BN(110) (zinc blende structure)", "family": "metal films on covalent crystals", "design": {"metal": "Sn(100)", "substrate": "cBN(110)"}, "interface": "Sn(100) on BN(110) (zinc blende structure)", "metal_structure": "β-tin", "model": "A clean film on a clean face, at 0 K. It is strained to a common cell with at least six of its atoms to a layer, and never to a smaller one or a multiple of that, even where the two lattices match, so it usually meets the face at many different sites. The work of adhesion is the work to part them, or twice the metal's surface energy if that is less. The contact angle follows from it by the Young–Dupré equation.", "method": "r²SCAN+rVV10 with PAW, in the DFT code. The learned potential PET-MAD searched for the face's reconstruction and the film's placing, and DFT relaxed the lowest that it found, with the ceramic's lower half held and the film's outer layers rigid. There is no dipole correction. Each material's crystal, the ceramic's surface energy and the metal's were calculated once beforehand, and aren't among this design's timed runs. The crystals are from the DFT code, and a surface energy whose method isn't given above is from the DFT code.", "check_against_measurements": {"summary": "This method failed its check. The work of adhesion was compared with published wetting, mostly read at second hand. Nearly all is of liquid drops, whose works were divided by 0.78, the median ratio of the liquids' measured tensions to the calculated surface energies. On 27 pairs, changes were 0.65 J/m² off, where 0.45 was allowed and predicting none gives 0.61, and the values were 0.7 J/m² too high on average, perhaps because the measured faces were oxidised. Changes of metal on one crystal were 0.44 off, against 0.70, and changes of crystal 0.92, against 0.36. The angle was not scored, and the height and the barrier are unchecked. Only six of the listed crystals were compared, and no film of Sb, Bi or a compound.", "properties": {}}, "caution": "Some of these results are doubtful; see the notes after them.", "work_of_adhesion_J_per_m2": 0.39, "work_to_part_J_per_m2": 0.39, "work_to_part_before_sides_relax_J_per_m2": 0.63, "work_to_part_by_PET_MAD_J_per_m2": 0.14, "given_back_as_sides_relax_J_per_m2": {"film": 0.07, "ceramic": 0.17}, "contact_angle_degrees": 110, "metal_surface_energy_J_per_m2": 0.59, "ceramic_surface_energy_mean_of_both_faces_J_per_m2": 3.31, "first_layer_above_highest_ceramic_atom_angstrom": 3.02, "first_layer_to_nearest_ceramic_atom": {"Sn–B": {"least_angstrom": 2.45, "mean_angstrom": 3.49, "film_atoms": 6, "film_atoms_near_the_least": 1, "near_means_within_angstrom": 0.35}, "Sn–N": {"least_angstrom": 3.02, "mean_angstrom": 3.3, "film_atoms": 6, "film_atoms_near_the_least": 3, "near_means_within_angstrom": 0.35}}, "in_the_top_angstrom_of_a_cell_of_the_bare_face": "1 N and 1 B", "area_angstrom2": 55.2, "film_principal_strains": [0.0647, -0.0666], "angle_as_laid_between_film_shortest_in_plane_bond_and_face_shortest_repeat_degrees": 22.0, "k_mesh": [4, 3, 1], "electron_barrier_with_HSE06_edges_eV": 2.69, "ceramic_HSE06_gap_on_its_mesh_eV": 5.79, "barrier_range_over_the_middle_atoms_eV": 0.38, "barrier_definition": "The bulk's HSE06 conduction edge, lined up on the electrostatic potential at the slab's middle atoms, less the slab's r²SCAN+rVV10 Fermi level. The range is the span of those atoms' line-ups. That span is between single sites of a thin, relaxed slab, and isn't the mean's error. In 173 test designs the innermost atoms alone moved the mean by at most about 0.25 eV.", "structure_relaxed_by_PET_MAD": {"cell_angstrom": [[5.101, 3.607, 0.0], [-5.101, 7.213, 0.0], [0.0, 0.0, 30.741]], "elements": ["B", "B", "B", "B", "B", "B", "N", "N", "N", "N", "N", "N", "B", "B", "B", "B", "B", "B", "N", "N", "N", "N", "N", "N", "B", "B", "B", "B", "B", "B", "N", "N", "N", "N", "N", "N", "B", "B", "B", "B", "B", "B", "N", "N", "N", "N", "N", "N", "B", "B", "B", "B", "B", "B", "N", "N", "N", "N", "N", "N", "B", "B", "B", "B", "B", "B", "N", "N", "N", "N", "N", "N", "B", "B", "B", "B", "B", "B", "N", "N", "N", "N", "N", "N", "Sn", "Sn", "Sn", "Sn", "Sn", "Sn", "Sn", "Sn", "Sn", "Sn", "Sn", "Sn", "Sn", "Sn", "Sn", "Sn", "Sn", "Sn", "Sn", "Sn", "Sn", "Sn", "Sn", "Sn"], "positions_angstrom": [[-1.275, 5.222, 5.712], [-1.275, 8.829, 5.712], [1.276, 1.615, 5.712], [1.276, 5.222, 5.712], [1.276, 8.829, 5.712], [3.826, 5.222, 5.712], [-2.55, 4.559, 5.5], [-2.55, 8.166, 5.5], [0.0, 0.953, 5.5], [0.0, 4.559, 5.5], [0.0, 8.166, 5.5], [2.551, 4.559, 5.5], [2.55, 7.201, 6.72], [-2.55, 7.201, 6.72], [0.0, 10.807, 6.72], [0.0, 3.594, 6.72], [0.0, 7.201, 6.72], [2.55, 3.594, 6.72], [-1.275, 6.325, 6.745], [3.826, 2.718, 6.745], [1.275, 2.718, 6.745], [1.275, 6.325, 6.745], [-3.825, 6.325, 6.745], [-1.275, 2.718, 6.745], [-1.275, 5.4, 8.065], [-1.275, 9.006, 8.065], [1.275, 1.793, 8.065], [1.275, 5.4, 8.065], [1.275, 9.006, 8.065], [3.826, 5.4, 8.065], [-2.55, 4.502, 8.053], [-2.55, 8.108, 8.053], [0.0, 0.895, 8.053], [0.0, 4.502, 8.053], [0.0, 8.108, 8.053], [2.55, 4.502, 8.053], [-2.55, 3.607, 9.327], [-2.55, 7.213, 9.327], [0.0, 0.0, 9.327], [-0.0, 3.607, 9.327], [-0.0, 7.213, 9.327], [2.55, 3.607, 9.327], [-1.275, 6.312, 9.327], [3.825, 2.705, 9.327], [1.275, 2.705, 9.327], [1.275, 6.312, 9.327], [-3.826, 6.312, 9.327], [-1.275, 2.705, 9.327], [-1.276, 5.405, 10.579], [-1.274, 9.012, 10.579], [1.274, 1.799, 10.58], [1.274, 5.406, 10.58], [1.276, 9.011, 10.579], [3.825, 5.407, 10.579], [-2.551, 4.509, 10.608], [-2.551, 8.116, 10.615], [-0.0, 0.902, 10.608], [-0.001, 4.509, 10.608], [-0.0, 8.115, 10.609], [2.55, 4.508, 10.608], [2.549, 7.216, 11.912], [-2.55, 7.208, 11.907], [0.001, 10.824, 11.91], [-0.002, 3.612, 11.912], [-0.0, 7.215, 11.91], [2.55, 3.611, 11.912], [-1.276, 6.337, 11.917], [3.826, 2.73, 11.916], [1.276, 2.73, 11.915], [1.274, 6.336, 11.914], [-3.824, 6.338, 11.918], [-1.276, 2.731, 11.913], [-1.275, 5.228, 12.932], [-1.262, 8.848, 12.936], [1.262, 1.638, 12.934], [1.273, 5.233, 12.933], [1.279, 8.835, 12.934], [3.826, 5.236, 12.927], [-2.55, 4.569, 13.164], [-2.552, 8.186, 13.194], [-0.001, 0.968, 13.162], [-0.0, 4.57, 13.162], [0.001, 8.178, 13.165], [2.552, 4.574, 13.166], [5.682, 6.108, 16.465], [4.034, 8.65, 16.535], [2.461, 11.102, 15.796], [3.073, 4.373, 16.349], [1.495, 6.844, 16.485], [-0.138, 9.31, 16.402], [4.122, 3.064, 19.213], [2.49, 5.503, 19.258], [0.684, 7.843, 19.322], [6.518, 5.098, 19.184], [4.868, 7.55, 19.386], [3.049, 9.908, 19.191], [5.976, 5.863, 22.308], [4.276, 8.267, 22.308], [2.576, 10.672, 22.308], [3.001, 4.66, 22.308], [1.301, 7.065, 22.308], [-0.399, 9.469, 22.308], [4.276, 2.857, 25.241], [2.576, 5.262, 25.241], [0.876, 7.666, 25.241], [6.401, 5.262, 25.241], [4.701, 7.666, 25.241], [3.001, 10.07, 25.241]]}, "structure_relaxed_by_DFT": {"cell_angstrom": [[5.101, 3.607, 0.0], [-5.101, 7.213, 0.0], [0.0, 0.0, 30.741]], "elements": ["B", "B", "B", "B", "B", "B", "N", "N", "N", "N", "N", "N", "B", "B", "B", "B", "B", "B", "N", "N", "N", "N", "N", "N", "B", "B", "B", "B", "B", "B", "N", "N", "N", "N", "N", "N", "B", "B", "B", "B", "B", "B", "N", "N", "N", "N", "N", "N", "B", "B", "B", "B", "B", "B", "N", "N", "N", "N", "N", "N", "B", "B", "B", "B", "B", "B", "N", "N", "N", "N", "N", "N", "B", "B", "B", "B", "B", "B", "N", "N", "N", "N", "N", "N", "Sn", "Sn", "Sn", "Sn", "Sn", "Sn", "Sn", "Sn", "Sn", "Sn", "Sn", "Sn", "Sn", "Sn", "Sn", "Sn", "Sn", "Sn", "Sn", "Sn", "Sn", "Sn", "Sn", "Sn"], "positions_angstrom": [[-1.275, 5.222, 5.712], [-1.275, 8.829, 5.712], [1.276, 1.615, 5.712], [1.276, 5.222, 5.712], [1.276, 8.829, 5.712], [3.826, 5.222, 5.712], [-2.55, 4.559, 5.5], [-2.55, 8.166, 5.5], [0.0, 0.953, 5.5], [0.0, 4.559, 5.5], [0.0, 8.166, 5.5], [2.551, 4.559, 5.5], [2.55, 7.201, 6.72], [-2.55, 7.201, 6.72], [0.0, 10.807, 6.72], [0.0, 3.594, 6.72], [0.0, 7.201, 6.72], [2.55, 3.594, 6.72], [-1.275, 6.325, 6.745], [3.826, 2.718, 6.745], [1.275, 2.718, 6.745], [1.275, 6.325, 6.745], [-3.825, 6.325, 6.745], [-1.275, 2.718, 6.745], [-1.275, 5.4, 8.065], [-1.275, 9.006, 8.065], [1.275, 1.793, 8.065], [1.275, 5.4, 8.065], [1.275, 9.006, 8.065], [3.826, 5.4, 8.065], [-2.55, 4.502, 8.053], [-2.55, 8.108, 8.053], [0.0, 0.895, 8.053], [0.0, 4.502, 8.053], [0.0, 8.108, 8.053], [2.55, 4.502, 8.053], [-2.55, 3.607, 9.327], [-2.55, 7.213, 9.327], [0.0, 0.0, 9.327], [0.0, 3.607, 9.327], [0.0, 7.213, 9.327], [2.55, 3.607, 9.327], [-1.275, 6.312, 9.327], [3.825, 2.705, 9.327], [1.275, 2.705, 9.327], [1.275, 6.312, 9.327], [-3.826, 6.312, 9.327], [-1.275, 2.705, 9.327], [-1.272, 5.399, 10.588], [-1.28, 9.005, 10.591], [1.274, 1.797, 10.617], [1.277, 5.396, 10.584], [1.274, 9.01, 10.59], [3.828, 5.396, 10.589], [-2.549, 4.502, 10.601], [-2.552, 8.109, 10.6], [-0.002, 0.895, 10.605], [0.002, 4.5, 10.601], [0.0, 8.109, 10.601], [2.55, 4.499, 10.6], [2.556, 7.201, 11.925], [-2.549, 7.209, 11.927], [-0.006, 10.812, 11.935], [0.01, 3.584, 11.931], [0.003, 7.2, 11.921], [2.538, 3.579, 11.926], [-1.271, 6.322, 11.896], [3.821, 2.707, 11.909], [1.273, 2.706, 11.919], [1.278, 6.328, 11.899], [-3.826, 6.327, 11.906], [-1.273, 2.716, 11.909], [-1.275, 5.235, 12.933], [-1.272, 8.813, 12.944], [1.279, 1.689, 13.144], [1.271, 5.235, 12.926], [1.282, 8.837, 12.932], [3.82, 5.216, 12.935], [-2.545, 4.561, 13.152], [-2.525, 8.126, 13.146], [-0.026, 0.926, 13.156], [-0.002, 4.572, 13.151], [0.016, 8.159, 13.153], [2.536, 4.564, 13.14], [6.604, 6.186, 15.419], [5.052, 8.452, 16.509], [2.919, 10.624, 16.333], [4.16, 3.871, 15.993], [2.697, 6.491, 16.374], [0.529, 8.516, 16.404], [4.371, 3.836, 18.989], [2.683, 6.247, 19.338], [0.621, 8.427, 19.379], [6.885, 5.826, 18.386], [5.158, 8.1, 19.476], [3.03, 10.441, 19.382], [5.77, 6.896, 22.297], [4.07, 9.3, 22.297], [2.37, 11.705, 22.297], [2.795, 5.694, 22.297], [1.095, 8.098, 22.297], [-0.605, 10.503, 22.297], [4.07, 3.89, 25.231], [2.37, 6.295, 25.231], [0.67, 8.699, 25.231], [6.196, 6.295, 25.231], [4.495, 8.7, 25.231], [2.795, 11.104, 25.231]]}, "notes_on_the_results": {"warnings": ["The first layer's atoms have moved sideways against one another by 0.6 Å in rms, so that layer has turned or rearranged under the rest of the film, and the results are for that structure. In PET-MAD this placing takes 0.14 J/m² to part, against a median of 0.14 for all 16."]}, "run_times": ["search of a film's placings with PET-MAD (108 atoms): 55 s on 16 vCPUs (AMD EPYC).", "r²SCAN+rVV10 relaxation of a slab, 5 runs (24 to 108 atoms): 24 to 227 s each on 16 vCPUs (AMD EPYC, Intel Xeon).", "r²SCAN+rVV10 relaxation of a joined cell, 2 runs (108 atoms): 207 to 1,828 s each on 16 vCPUs (Intel Xeon).", "r²SCAN+rVV10 relaxation of a bare slab, 2 runs (84 atoms): 42 to 248 s each on 16 vCPUs (Intel Xeon).", "r²SCAN+rVV10 relaxation of a bare film in the DFT code, 2 runs (24 atoms): 95 to 149 s each on 16 vCPUs (Intel Xeon).", "r²SCAN+rVV10 single point of a crystal (2 atoms): 5 s on 16 vCPUs (Intel Xeon).", "HSE06 single point of a crystal (2 atoms): 9 s on 16 vCPUs (Intel Xeon).", "r²SCAN+rVV10 single point of a joined cell (108 atoms): 34 s on 16 vCPUs (Intel Xeon)."]}